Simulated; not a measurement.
{"property": "XPS core-level shifts at a defect", "host": "wurtzite GaN", "formula": "GaN", "space_group": "P6_3mc", "defect": "Sb on a site of N", "symbol": "Sb_N(0)", "charge": 0, "series": ["Core-level shifts of Sb in wurtzite GaN", "Core-level shifts of the host's atoms around a guest on a site of N in wurtzite GaN"], "method": "Every value is calculated by DFT, and not measured, in the plane-wave PAW program VASP 6.6.1. The cell has 156 sites, on a lattice from r²SCAN in our DFT code, with one mean-value k-point, a cutoff of 410 eV, a finer grid for the density than usual and the PAW files Ga_d_GW, N and Sb_d_GW. The start is the lowest state of this charge in an earlier search of many sites, shapes and spins, in r²SCAN and HSE06. Its relaxation is in the meta-GGA r²SCAN, as a closed shell. That state's bonds, charges and core levels are used to choose at most three atoms, within 5.5 Å of the defect. On that structure, r²SCAN, the screened hybrid HSE06 and the GGA PBEsol give each one's binding energy as the difference of two total energies (ΔSCF), without and with a whole core hole. Its electron leaves the cell, the valence electrons relax, and the atoms and the other core electrons are held. The hole has no spin, and there is no spin–orbit coupling. Such an energy holds a constant of the PAW file, so only its shift is given, from a reference in the same supercell. Our own code aligns each cell with the perfect one by its far atoms' core levels, and takes out the potential of a charged defect's images, as Kumagai and Oba's point charges (Phys. Rev. B 89, 195205) in the crystal's calculated static permittivity. Bader charges are from critic2, with the smooth valence density summed in the whole density's basins, so they can differ from all-electron ones. The warm-ups start from neutral atoms' density, which in a charged cell draws a harmless warning from VASP's mixer (BRMIX).", "definitions": "A positive shift is to a higher binding energy. It's that between two peaks of one sample, with one Fermi level, in the limit of few defects. A defect that moves the Fermi level also moves all the peaks together, which isn't counted. A charged defect's own potential is counted, with no screening by free carriers or by a nearby defect of the other sign. The initial-state part is from the Kohn–Sham core level in the ground state, and the screening part is the rest, which is negative where the electrons screen the hole better than at the reference. The final state is the one that an SCF with a closed shell reached, and there are no satellites, widths or intensities. Few atoms lie beside a dilute defect, so a shift doesn't show that its peak could be seen. A small v is a vacancy.", "lab_check": "This method missed its lab check, whose mark was a mean miss of 25%. On 36 shifts of a host's atom with one or two known bonds changed, r²SCAN's mean miss was 0.63 eV, or 56% of the measured shifts' mean size (59% in HSE06 and 52% in PBEsol). Of the 34 that were measured at 0.3 eV or more, it gave 33 the right sign and 1 almost no shift, but it gave the smaller shift of Si–H in silicon the wrong sign. All are lines of O, C, Si, Ge or As, so no metal's line was checked, and none was measured at a lone defect in a bulk crystal. They are of the same bond at a surface, at an interface or in a film, where its strain, screening and charge differ. Our shift was too large in 13 of the 14 where our defect was charged (mostly O–H), and too small in 15 of the 22 where it was neutral. On 6 shifts between two forms of a guest, mostly in heavily doped or implanted samples, r²SCAN's mean miss was 2.55 eV (89%), with every sign right. Most of that miss is from two shifts in SiO₂ between forms of opposite charge, which it made about 2.5 times too large.", "known_error": "In our tests in r²SCAN, a cell about twice as large moved 35 shifts at 16 charged defects by a mean 0.02 eV (1.5% of their mean size) and at most 0.08, and 12 shifts at 6 neutral ones by a mean 0.04 eV (6%) and at most 0.15, at a deep defect in silicon. A cutoff of 600 eV with harder PAW files for the light elements moved 20 shifts by a mean 0.01 eV (0.7%). Like atoms' core levels in the perfect cells differ by up to 0.04 eV, and mostly by under 0.01, so a shift of under 0.1 eV means little. Searching 47 defects again, with three times the random moves, found a state that was over 0.1 eV lower at 5 of their 154 stable charges (3%), all in oxides.", "lines": [{"line": "Sb 3d", "atom": "Sb1", "which": "the defect's own Sb", "neighbours_in_r²SCAN": "4 Ga at 2.37 to 2.38 Å", "Bader_charge_in_r²SCAN_e": -0.66, "against": "the line of Sb_Ga(+2) in the same crystal", "shift_eV": {"r²SCAN": -4.64, "HSE06": -4.81, "PBEsol": -4.38}, "agreement_between_methods": "The three methods agree on the sign. They span 0.43 eV, or 9% of their mean size.", "parts_in_r²SCAN_eV": {"initial_state": -4.3, "screening": -0.34}, "alignment_and_images_included_in_r²SCAN_eV": -0.62, "reference_sites_in_r²SCAN": [{"neighbours": "4 N at 1.99 to 2.00 Å", "Bader_charge_e": 2.34}]}, {"line": "Ga 2p", "atom": "Ga3", "which": "the Ga whose bonds the defect changes most, or one of several such, which is on or near a site of its own, 2.4 Å from the nearest part of the defect", "neighbours_in_r²SCAN": "3 N at 1.94 Å and 1 Sb at 2.37 Å", "Bader_charge_in_r²SCAN_e": 1.32, "against": "the line of Ga in the perfect crystal", "shift_eV": {"r²SCAN": -0.15, "HSE06": -0.16, "PBEsol": -0.14}, "agreement_between_methods": "The three methods agree on the sign. They span 0.02 eV, or 13% of their mean size.", "parts_in_r²SCAN_eV": {"initial_state": 0.17, "screening": -0.32}, "alignment_and_images_included_in_r²SCAN_eV": 0.11, "reference_sites_in_r²SCAN": [{"neighbours": "4 N at 1.95 Å", "Bader_charge_e": 1.61}]}, {"line": "N 1s", "atom": "N17", "which": "of the N at and around the defect, the one with the largest initial-state shift, which is on or near a site of its own, 5.1 Å from the nearest part of the defect", "neighbours_in_r²SCAN": "4 Ga at 1.96 to 1.97 Å", "Bader_charge_in_r²SCAN_e": -1.63, "against": "the line of N in the perfect crystal", "shift_eV": {"r²SCAN": 0.05, "HSE06": 0.07, "PBEsol": 0.05}, "agreement_between_methods": "The three methods agree that it's within 0.1 eV of zero. They span 0.02 eV.", "parts_in_r²SCAN_eV": {"initial_state": 0.12, "screening": -0.07}, "alignment_and_images_included_in_r²SCAN_eV": 0.11, "reference_sites_in_r²SCAN": [{"neighbours": "4 Ga at 1.95 Å", "Bader_charge_e": -1.61}]}], "structure_in_r²SCAN": {"shape": "One Sb lies on a 4-fold site of N, with 4 Ga at 2.37 to 2.38 Å.", "largest_force_eV_per_Å": 0.02, "triplet_above_the_closed_shell_at_this_structure_and_k_point_eV": 2.63, "nearest_and_most_shifted_atoms": {"columns": "atom, x, y and z (Å from the defect's middle), Bader charge (e), and initial-state shift (eV; Ga 2p, N 1s and Sb 3d) from its own site in the perfect crystal, or for one of the defect's own atoms from its reference", "rows": ["Sb1 0.000 0.000 0.000 -0.66 -4.30", "Ga2 1.923 1.102 0.842 +1.32 +0.16", "Ga3 -1.926 1.102 0.838 +1.32 +0.17", "Ga4 -0.008 -2.220 0.836 +1.33 +0.17", "Ga5 -0.003 0.000 -2.379 +1.37 +0.17", "Ga6 -0.009 -0.006 3.238 +1.62 +0.19", "N7 1.662 0.957 -2.670 -1.61 -0.10", "N8 -0.003 -1.920 -2.673 -1.61 -0.10", "N9 -1.668 0.956 -2.673 -1.61 -0.10", "N10 -1.664 2.858 0.055 -1.60 -0.03", "N11 1.670 2.858 0.061 -1.60 -0.04", "N12 1.643 -2.875 0.057 -1.60 -0.04", "N13 -1.657 -2.867 0.050 -1.60 -0.03", "N14 3.319 0.009 0.059 -1.60 -0.03", "N15 -3.320 0.008 0.051 -1.60 -0.02", "N16 1.651 0.952 2.757 -1.60 -0.02", "N17 0.001 0.004 -5.131 -1.63 +0.12"]}, "references": {"Sb_Ga(+2)": "One Sb lies on a 4-fold site of Ga, with 4 N at 1.99 to 2.00 Å."}, "primitive_cell_Å": ["3.1839 0.0000 0.0000", "-1.5920 2.7574 0.0000", "0.0000 0.0000 5.1846"], "supercell_matrix": [[3, -1, 1], [-2, -3, 2], [1, -2, -2]], "nearest_image_Å": 12.6}, "run_times": ["r²SCAN relaxation in VASP, with core levels and a triplet's single point, 2 runs (156 atoms): 874 to 1,087 s each on 16 vCPUs (AMD EPYC, Intel Xeon).", "r²SCAN relaxation of the perfect cell in VASP, with core levels (156 atoms): 701 s on 16 vCPUs (AMD EPYC).", "r²SCAN single point in VASP, and its Bader charges in critic2, 3 runs (156 atoms): 487 to 873 s each on 16 vCPUs (AMD EPYC).", "r²SCAN single points without a core hole and with each, in VASP, from a semilocal warm-up, 4 runs (156 atoms): 850 to 3,468 s each on 16 vCPUs (AMD EPYC, Intel Xeon).", "HSE06 single point without a core hole, in VASP, from a semilocal warm-up, 3 runs (156 atoms): 2,577 to 3,015 s each on 16 vCPUs (AMD EPYC, Intel Xeon).", "HSE06 single point with a core hole, in VASP, from a semilocal warm-up, 6 runs (156 atoms): 1,786 to 4,298 s each on 16 vCPUs (AMD EPYC, Intel Xeon).", "PBEsol single points without a core hole and with each, in VASP, from a semilocal warm-up, 4 runs (156 atoms): 486 to 1,540 s each on 16 vCPUs (AMD EPYC).", "PBEsol single point without a core hole, in VASP, from a semilocal warm-up (156 atoms): 181 s on 16 vCPUs (Intel Xeon)."]}